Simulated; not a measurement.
{"formula": "Ca2TiSn2O8", "space_group": "C2/m", "property": "infrared spectrum", "method": {"name": "r²SCAN, from the harmonic vibrations at Γ and the Born charges", "program": "dft", "known_error": "In our tests of r²SCAN on 200 measured infrared and Raman lines of 41 crystals, half of the frequencies were within 1.6% and nine in ten within 7%, soft ones worst, but no intensity was compared with a measurement."}, "notes": ["By symmetry, the optical modes are 10Ag + 8Bg, seen in Raman spectra alone; and 7Au + 11Bu, seen in infrared spectra alone.", "Only a few kinds of bond are examined in naming a mode's motion, so it may also stretch others.", "The lines are at their harmonic, transverse frequencies. Stability away from Γ wasn't calculated. Intensities are areas, averaged over directions and for a mole of the formula as it's written. A relative one has the largest as 100, and is null where symmetry forbids the line. Brackets give the direction of the field that is absorbed. Only the main shares of the kinetic energy are given.", "The values leave out spin–orbit coupling.", "The remaining notes are on the crystal's structure and ground state.", "In a wide-gap oxide of Ti, V, Nb, Ta, Mo or W, the gap in r²SCAN is typically 0 to 15% below the measured edge of absorption, by our tests."], "caution": "Some of these results are doubtful; see the notes after them.", "structure": {"cell": {"a": 11.23, "b": 6.349, "c": 5.152, "beta": 109.79}, "sites": [["Ca", "4i", 0.2783, 0, 0.8528], ["Ti", "2a", 0, 0, 0], ["Sn", "4h", 0, 0.2609, 0.5], ["O", "4i", 0.1, 0, 0.4041], ["O", "4i", 0.3892, 0, 0.5514], ["O", "8j", 0.1064, 0.2138, 0.9076]], "relaxed_in": "r²SCAN", "starting_structure": "a calculated one from the Open Quantum Materials Database"}, "values": {"infrared_active_lines": 18, "strongest_line_cm-1": 242, "its_intensity_km_per_mol": 2486, "total_intensity_km_per_mol": 11437, "highest_polar_longitudinal_frequency_cm-1": 689, "lines": [{"frequency_cm-1": 121, "symmetry": "Bg", "relative_intensity": null, "raman_active": true, "kinetic_energy": "Sn 82%"}, {"frequency_cm-1": 123, "symmetry": "Bu (⊥ b)", "relative_intensity": 11, "raman_active": false, "kinetic_energy": "Ti 56%, Sn 26%"}, {"frequency_cm-1": 162, "symmetry": "Au (∥ b)", "relative_intensity": 0, "raman_active": false, "kinetic_energy": "Ca 48%, Sn 34%"}, {"frequency_cm-1": 169, "symmetry": "Bg", "relative_intensity": null, "raman_active": true, "kinetic_energy": "Sn 86%"}, {"frequency_cm-1": 192, "symmetry": "Ag", "relative_intensity": null, "raman_active": true, "kinetic_energy": "Ca 75%, O 20%"}, {"frequency_cm-1": 196, "symmetry": "Bu (⊥ b)", "relative_intensity": 6, "raman_active": false, "kinetic_energy": "Ca 73%, Sn 16%"}, {"frequency_cm-1": 210, "symmetry": "Ag", "relative_intensity": null, "raman_active": true, "kinetic_energy": "Ca 78%"}, {"frequency_cm-1": 231, "symmetry": "Bu (⊥ b)", "relative_intensity": 31, "raman_active": false, "kinetic_energy": "O 64%, Ca 18%"}, {"frequency_cm-1": 234, "symmetry": "Ag", "relative_intensity": null, "raman_active": true, "kinetic_energy": "O 74%, Ca 24%"}, {"frequency_cm-1": 242, "symmetry": "Bu (⊥ b)", "relative_intensity": 100, "raman_active": false, "kinetic_energy": "Ca 47%, O 40%"}, {"frequency_cm-1": 245, "symmetry": "Bg", "relative_intensity": null, "raman_active": true, "kinetic_energy": "O 63%, Ca 35%"}, {"frequency_cm-1": 252, "symmetry": "Au (∥ b)", "relative_intensity": 0, "raman_active": false, "kinetic_energy": "Ti 56%, Ca 26%"}, {"frequency_cm-1": 285, "symmetry": "Bg", "relative_intensity": null, "raman_active": true, "kinetic_energy": "Ca 49%, O 37%"}, {"frequency_cm-1": 299, "symmetry": "Ag", "relative_intensity": null, "raman_active": true, "kinetic_energy": "Sn 69%, Ca 21%"}, {"frequency_cm-1": 300, "symmetry": "Bu (⊥ b)", "relative_intensity": 3, "raman_active": false, "kinetic_energy": "O 67%, Ti 23%"}, {"frequency_cm-1": 315, "symmetry": "Bu (⊥ b)", "relative_intensity": 52, "raman_active": false, "kinetic_energy": "O 72%, Ca 15%"}, {"frequency_cm-1": 316, "symmetry": "Au (∥ b)", "relative_intensity": 22, "raman_active": false, "kinetic_energy": "O 91%"}, {"frequency_cm-1": 363, "symmetry": "Bg", "relative_intensity": null, "raman_active": true, "kinetic_energy": "O 97%", "motion": "stretches Sn–O"}, {"frequency_cm-1": 376, "symmetry": "Ag", "relative_intensity": null, "raman_active": true, "kinetic_energy": "O 100%"}, {"frequency_cm-1": 389, "symmetry": "Au (∥ b)", "relative_intensity": 95, "raman_active": false, "kinetic_energy": "O 90%", "motion": "stretches Ti–O"}, {"frequency_cm-1": 403, "symmetry": "Bu (⊥ b)", "relative_intensity": 0, "raman_active": false, "kinetic_energy": "O 47%, Ti 38%"}, {"frequency_cm-1": 410, "symmetry": "Au (∥ b)", "relative_intensity": 42, "raman_active": false, "kinetic_energy": "O 80%, Ti 16%", "motion": "stretches Sn–O"}, {"frequency_cm-1": 442, "symmetry": "Bg", "relative_intensity": null, "raman_active": true, "kinetic_energy": "O 98%", "motion": "stretches Ti–O"}, {"frequency_cm-1": 446, "symmetry": "Ag", "relative_intensity": null, "raman_active": true, "kinetic_energy": "O 100%", "motion": "stretches Sn–O"}, {"frequency_cm-1": 468, "symmetry": "Ag", "relative_intensity": null, "raman_active": true, "kinetic_energy": "O 93%"}, {"frequency_cm-1": 475, "symmetry": "Bu (⊥ b)", "relative_intensity": 33, "raman_active": false, "kinetic_energy": "O 69%, Ti 19%", "motion": "stretches Ti–O"}, {"frequency_cm-1": 489, "symmetry": "Au (∥ b)", "relative_intensity": 0, "raman_active": false, "kinetic_energy": "O 92%", "motion": "stretches Sn–O"}, {"frequency_cm-1": 501, "symmetry": "Bu (⊥ b)", "relative_intensity": 26, "raman_active": false, "kinetic_energy": "O 90%", "motion": "stretches Sn–O"}, {"frequency_cm-1": 505, "symmetry": "Bg", "relative_intensity": null, "raman_active": true, "kinetic_energy": "O 93%", "motion": "stretches Sn–O"}, {"frequency_cm-1": 537, "symmetry": "Bu (⊥ b)", "relative_intensity": 21, "raman_active": false, "kinetic_energy": "O 88%", "motion": "stretches Sn–O"}, {"frequency_cm-1": 558, "symmetry": "Bg", "relative_intensity": null, "raman_active": true, "kinetic_energy": "O 95%", "motion": "stretches Sn–O"}, {"frequency_cm-1": 561, "symmetry": "Ag", "relative_intensity": null, "raman_active": true, "kinetic_energy": "O 98%", "motion": "stretches Sn–O"}, {"frequency_cm-1": 571, "symmetry": "Bu (⊥ b)", "relative_intensity": 15, "raman_active": false, "kinetic_energy": "O 95%", "motion": "stretches Sn–O"}, {"frequency_cm-1": 584, "symmetry": "Au (∥ b)", "relative_intensity": 0, "raman_active": false, "kinetic_energy": "O 95%", "motion": "stretches Sn–O"}, {"frequency_cm-1": 635, "symmetry": "Ag", "relative_intensity": null, "raman_active": true, "kinetic_energy": "O 98%", "motion": "stretches Sn–O"}, {"frequency_cm-1": 652, "symmetry": "Ag", "relative_intensity": null, "raman_active": true, "kinetic_energy": "O 99%", "motion": "stretches Ti–O"}]}, "ground_state": {"method": "r²SCAN", "program": "dft", "energy_above_hull_meV_per_atom": 63, "magnetic_order": "none"}, "notes_on_the_results": {"notes": ["The second strongest line, at 389 cm⁻¹, is 95% as strong as the strongest, so a small error could make them change places.", "The Born charges, as means over directions and each element's atoms, are 2.53 for Ca, 5.21 for Ti, 3.72 for Sn and −2.22 for O. A line's dipole needn't follow from the mean Born charges, since their principal values run from 3.50 to 7.15 for Ti, from 2.32 to 4.62 for Sn and from −3.37 to −1.31 for O."]}, "run_times": {"this_property": ["r²SCAN DFPT Γ-point phonons, permittivity and Born charges with their ground state (13 atoms, 60 k-points, further k-points of its own for the field's response): 28 s on 16 vCPUs (Intel Xeon)."]}}